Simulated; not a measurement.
{"formula": "Ca5YGa6", "space_group": "Immm", "property": "orbital make-up of the electronic states", "method": {"name": "r²SCAN, with Löwdin's projections of the states", "program": "our DFT code", "known_error": "In our tests on 61 crystals, our DFT code and VASP agreed within 0.05 eV on a centre and 1 point on a share nine times in ten, but another choice of orbitals often changes a share by 10 to 60% of itself, and typically moves a centre by 0.1 eV, or by 0.3 for an early metal's d and 0.7 for a metal's p."}, "notes": ["Our DFT code projects the states on free atoms' orbitals, made orthogonal by Löwdin's method, and our own script averages over energy, so counts and shares are approximate.", "A shell's centre is the mean energy of the middle 80% of its filled states, over all its element's atoms, and its marks are the means around their 10% and 90% points. Its count includes its share of the bonds, so a formally empty shell has one too.", "Energies are from the Fermi level, and states are counted down to −17 eV. A shell may have gaps between its marks, so its centre is a mean and needn't be a level. Weight in a distant band can pull a mark far out, and the centre too.", "Densities of states are of both spins, and are converged to about 5%, except beside narrow peaks and in dips. Those at the Fermi level are averaged over about 0.1 eV, so beside a steep edge they take in its tail.", "The rest of the states lies in shells that aren't named, such as most elements' outer s, or in no orbital, as between the atoms. Most metals' empty p shells aren't projected on, so their neighbours' counts and shares take in part of that weight.", "The empty d shell of Ca is projected on for the shares, and not for the counts.", "The d shells of Ca and Y are wide enough to take in part of the neighbours' states, so their weight in the filled states and at the Fermi level can be too high."], "structure": {"cell": {"a": 5.183, "b": 7.15, "c": 15.524}, "sites": [["Ca", "2a", 0, 0, 0], ["Ca", "4i", 0, 0, 0.3239], ["Ca", "4j", 0.5, 0, 0.1618], ["Y", "2d", 0.5, 0, 0.5], ["Ga", "4h", 0, 0.2286, 0.5], ["Ga", "8l", 0, 0.2645, 0.1635]], "relaxed_in": "r²SCAN", "starting_structure": "a calculated one from the Alexandria database"}, "values": {"filled_shells": {"Y 4d": {"electrons_per_atom": 2.2, "centre_eV": -2.36, "lower_mark_eV": -6.0, "upper_mark_eV": -0.4}, "Ga 4s": {"electrons_per_atom": 1.5, "centre_eV": -5.98, "lower_mark_eV": -7.3, "upper_mark_eV": -3.1}, "Ga 4p": {"electrons_per_atom": 2.6, "centre_eV": -1.62, "lower_mark_eV": -4.4, "upper_mark_eV": -0.4}}, "states_at_the_fermi_level_per_eV_per_atom": 0.45, "mean_states_per_eV_per_atom_in_ranges_from_the_fermi_level": {"−1.5 to 0 eV": 0.54, "−0.3 to 0 eV": 0.44, "0 to 0.3 eV": 0.41, "0 to 1.5 eV": 0.48}, "shares_at_the_fermi_level_percent": {"Ga 4p": 51, "Ca 3d": 29, "Y 4d": 12, "Ga 4s": 5, "the rest": 4}, "states_at_the_fermi_level_per_eV_per_atom_of_its_element": {"Ca 3d": 0.31, "Y 4d": 0.63, "Ga 4s": 0.042, "Ga 4p": 0.46}}, "ground_state": {"method": "r²SCAN", "program": "our DFT code", "energy_above_hull_meV_per_atom": 62, "magnetic_order": "none"}, "notes_on_the_results": {"notes": ["Within 1.5 eV of the Fermi level the density of states, per eV and atom and averaged over about 0.1 eV, is highest (0.83) at the lower end of that range. Within 1.5 eV of the Fermi level it is lowest (0.37) at +0.30 eV."]}, "run_times": {"this_property": ["Our DFT code, r²SCAN single point with density of states, 2 runs (12 atoms, 7×7×7 k-mesh, 14×14×14 k-mesh for the density of states): 59 to 61 s each on 16 vCPUs (AMD EPYC).", "Of these, the runs added for the analysis of the shells (methods run: r²SCAN) used 16 vCPU-minutes.", "Of these, the runs added for the analysis of the Fermi level (methods run: r²SCAN) used 16 vCPU-minutes.", "A calculation may also rest on runs that weren't added for it."]}}